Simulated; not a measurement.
{"formula": "ZrRuAs", "space_group": "Pnma", "property": "optical response and colour of a metal", "method": {"name": "r²SCAN", "program": "dft", "known_error": "In our tests on 21 metals, its reflectance near 633 nm missed the measured one by 4 percentage points in the median, but by 19 to 28 in copper, TiN and AuAl₂, and in an earlier test by 38 in VN."}, "notes": ["The spectrum is that of independent particles, without local fields or spin–orbit coupling. The free electrons' damping isn't calculated, but taken as 0.1 eV. The transitions between bands are smeared by 0.1 eV, and their lifetimes, which would smooth peaks and dips, are left out.", "A reflectance is a flat surface's at normal incidence, and the colour is that of its mirror reflection in daylight. They and ε are means over polarisations. The film is free-standing and has that mean ε, and the sunlight is AM1.5G. The sphere is far smaller than the wavelength, and a value for a range is a mean over photon energy.", "The lowest plasmon is taken as the first energy at which ε₁ rises through zero with an ε₂ under 2, or under 5 if that zero is sharp. The strongest peak of energy loss can lie far higher. Over 8 eV ε₁ often grazes zero, so the plasmon can be many eV wide, and another zero could have counted. Its energy hasn't been tested against measurement."], "structure": {"cell": {"a": 6.567, "b": 4.023, "c": 7.484}, "sites": [["Zr", "4c", 0.0217, 0.25, 0.1862], ["Ru", "4c", 0.1501, 0.25, 0.5602], ["As", "4c", 0.2706, 0.25, 0.8797]], "relaxed_in": "r²SCAN", "starting_structure": "a calculated one from the Open Quantum Materials Database"}, "values": {"unscreened_plasma_energy_of_free_electrons_eV": 2.83, "least_unscreened_plasma_energy_over_polarisations_eV": 2.45, "polarisation_of_plasmon_and_onset": "along c", "lowest_plasmon_eV": 21.04, "interband_onset_eV": null, "reflectance_percent": {"450 nm": 46, "550 nm": 50, "633 nm": 54, "650 nm": 55}, "permittivity_at_633_nm": {"ε1": 4.1, "ε2": 22}, "interband_ε2": {"0.5 eV": 21, "0.75 eV": 15, "1 eV": 15, "1.25 eV": 31, "1.5 eV": 29, "2 eV": 20, "3 eV": 16, "5 eV": 10}, "colour_CIELAB": {"L*": 76, "a*": -1, "b*": 3, "C*": 3}, "sunlight_absorbed_by_an_opaque_piece_percent": 48, "daylight_through_a_10_nm_film_percent": 21, "width_of_hyperbolic_range_eV": 0.0, "absorption_of_a_small_sphere_in_water_um2_per_um3": {"400 to 700 nm": 11, "700 to 1350 nm": 3.3}, "mean_interband_ε2_from_800_to_2500_nm": 22}, "ground_state": {"method": "r²SCAN", "program": "dft", "energy_above_hull_meV_per_atom": 0, "magnetic_order": "none"}, "notes_on_the_results": {"notes": ["The free electrons' plasma energy is 2.83 eV (2.7 along a, 2.4 along b and 3.3 along c). The plasmon is given for light polarised along c, where the crystal conducts best. That polarisation's ε₁ first rises through zero at 0.80 eV, but with an ε₂ of 19 that is too damped to count as a plasmon. The lowest zero that is sharp, or has little loss, is the plasmon at 21.04 eV.", "Up to 8 eV, the mean ε₂ of the transitions between bands has a local peak of 34 at 1.4 eV. For light polarised along c, the ε₂ of the transitions between bands is already over 1 at 0.3 eV, the lowest energy that is looked at, so no onset is given. A clear window, in which it stays under 1 just above the plasmon, is looked for only where the plasmon lies under 5 eV.", "At 633 nm, by axis, ε is −2.6 + 22i along a, 6.8 + 21i along b and 8.1 + 24i along c. Depending on the polarisation, it reflects 57% along a, 51% along b and 52% along c, a contrast of 7 points by the unrounded values.", "The absorption of a small sphere of it in water has no strong, clear peak between 0.5 and 5 eV, but rises to 45 μm² per μm³ by 5 eV. The sphere's plasmon needs ε₁ near −3.5 and a small ε₂.", "From 3.61 eV to 5.83 eV, ε₁ is negative for one polarisation and positive for another, and that is the widest of several such stretches. But to count as hyperbolic it has to be larger in size than ε₂ in both, and no such range is 0.05 eV wide. Within that stretch it comes nearest at 3.86 eV, where ε is 2.0 + 13i along a, 2.5 + 11i along b and −3.4 + 14i along c."]}, "run_times": {"this_property": ["r²SCAN single point with independent-particle optics (12 atoms, 320 k-points, 160-point k-mesh for the optics, 188 bands, k·p interpolation between the k-points): 2.0 min on 4 vCPUs (Intel Xeon)."]}}